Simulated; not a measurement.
{"formula": "Na2Ga2GeS6", "space_group": "Fdd2", "property": "electric field gradients and quadrupole couplings", "method": {"name": "r²SCAN", "program": "dft", "known_error": "In our tests on 74 crystals, 83 quadrupole couplings of various elements lay typically 10% from the measured ones, and within 25% four times in five, though small ones can be far off."}, "notes": ["The gradients are for atoms at rest. Vzz is the tensor's principal value of largest size. A coupling is the size of eQVzz/h, for the isotope's tabulated quadrupole moment Q (Stone, IAEA, INDC(NDS)-0833, 2021). A site's number counts its element's sites in the structure's order.", "The remaining notes are on the crystal's structure and ground state.", "The gap in r²SCAN is typically 20 to 30% too narrow, by our tests."], "caution": "Some of these results are doubtful; see the notes after them.", "values": {"sites": {"Na": {"Vzz_1e21_V_per_m2": 1.01, "asymmetry": 0.73, "isotope": "23Na", "quadrupole_coupling_size_MHz": 2.55, "highest_NQR_line_MHz": 1.38}, "Ga": {"Vzz_1e21_V_per_m2": -3.4, "asymmetry": 0.66, "Vzz_axis": "at 19° to its shortest bond (to S)", "isotope": "69Ga", "quadrupole_coupling_size_MHz": 14.1, "highest_NQR_line_MHz": 7.51}, "Ge": {"Vzz_1e21_V_per_m2": -1.4, "asymmetry": 0.22, "isotope": "73Ge", "quadrupole_coupling_size_MHz": 6.63, "highest_NQR_line_MHz": 1.1}, "S1": {"Vzz_1e21_V_per_m2": -14.3, "asymmetry": 0.87, "isotope": "33S", "quadrupole_coupling_size_MHz": 24.0, "highest_NQR_line_MHz": 13.5}, "S2": {"Vzz_1e21_V_per_m2": -11.5, "asymmetry": 0.73, "isotope": "33S", "quadrupole_coupling_size_MHz": 19.4, "highest_NQR_line_MHz": 10.5}, "S3": {"Vzz_1e21_V_per_m2": 13.0, "asymmetry": 0.94, "isotope": "33S", "quadrupole_coupling_size_MHz": 21.8, "highest_NQR_line_MHz": 12.4}}}, "structure": {"cell": {"a": 12.588, "b": 22.667, "c": 7.322}, "sites": [["Na", "16b", 0.0834, 0.2049, 0], ["Ga", "16b", 0.1092, 0.1171, 0.538], ["Ge", "8a", 0, 0, 0.2536], ["S", "16b", 0.0502, 0.4251, 0.5806], ["S", "16b", 0.0643, 0.3612, 0.0689], ["S", "16b", 0.1109, 0.2735, 0.6763]], "relaxed_in": "r²SCAN", "starting_structure": "a measured one from the Crystallography Open Database"}, "ground_state": {"method": "r²SCAN", "program": "dft", "energy_above_hull_meV_per_atom": 0, "magnetic_order": "none"}, "notes_on_the_results": {"notes": ["By Löwdin's projections, Ga's p orbital along the axis of Vzz holds 0.58 electrons, and the two across it 0.56 each on average. These counts move charge from anions to cations, so they compare only between sites with like neighbours, and to about 0.03 electron. In our tests an imbalance of under 0.2 electron followed the gradient poorly.", "Where the asymmetry is near 1, Vzz's sign and axis say little."]}, "run_times": {"this_property": ["r²SCAN single point with electric field gradients (22 atoms, 75 k-points): 37 s on 4 vCPUs (AMD EPYC).", "r²SCAN single point (22 atoms, 75 k-points): 43 s on 4 vCPUs (AMD EPYC).", "Together these used 5.3 vCPU-minutes."]}}